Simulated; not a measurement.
{"formula": "SbPS4", "space_group": "P-1", "property": "point defect", "of": {"defect": "N on S's site", "site": ["S", "2i", 0.4526, 0.0795, 0.7004]}, "method": {"name": "HSE06 supercell at one k-point, with the atoms held where r²SCAN+rVV10 left them after a search in PBEsol, and corrected for its size", "program": "VASP 6.6.1, with our DFT code for the band gap and the permittivities, and pydefect 0.10.1 for the correction", "known_error": "Only two deep acceptors' levels were checked, which were 0.06 and 0.13 eV deeper than measured; it binds localised holes less deeply than our study in r²SCAN, by up to 2 eV in the widest gaps."}, "notes": ["Only the nearest neighbours are listed, so longer bonds may be left out.", "The remaining notes are on the crystal's structure and ground state.", "The gap in r²SCAN+rVV10 is typically 20 to 30% too narrow, by our tests."], "caution": "Some of these results are doubtful; see the notes after them.", "values": {"host_band_gap_eV": 2.75, "stable_charges": [0, -1], "further_charges_may_be_stable": true, "transition_levels": [{"charges": "0/-1", "above_valence_band_eV": 0.43, "below_conduction_band_eV": 2.32}]}, "structure": {"cell": {"a": 6.322, "b": 13.014, "c": 22.477, "alpha": 89.91, "beta": 90.07, "gamma": 93.39}, "sites": [["Sb", "2i", 0.085, 0.4965, 0.3203], ["Sb", "2i", 0.1194, 0.773, 0.0878], ["Sb", "2i", 0.1436, 0.9837, 0.342], ["Sb", "2i", 0.3522, 0.9945, 0.8212], ["Sb", "2i", 0.385, 0.2706, 0.5869], ["Sb", "2i", 0.4142, 0.4834, 0.8418], ["P", "2i", 0.066, 0.4323, 0.1751], ["P", "2i", 0.114, 0.7965, 0.4467], ["P", "2i", 0.1411, 0.023, 0.1287], ["P", "2i", 0.3572, 0.9337, 0.6752], ["P", "2i", 0.3999, 0.2946, 0.9451], ["P", "2i", 0.4267, 0.5197, 0.6295], ["S", "2i", 0.0066, 0.5787, 0.1997], ["S", "2i", 0.0317, 0.76, 0.3612], ["S", "2i", 0.0502, 0.9126, 0.1895], ["S", "2i", 0.1194, 0.9032, 0.8997], ["S", "2i", 0.1548, 0.1983, 0.5022], ["S", "2i", 0.1578, 0.9253, 0.6037], ["S", "2i", 0.189, 0.1911, 0.9845], ["S", "2i", 0.2133, 0.6468, 0.8476], ["S", "2i", 0.2424, 0.6308, 0.6615], ["S", "2i", 0.1953, 0.8671, 0.7469], ["S", "2i", 0.2645, 0.4458, 0.5601], ["S", "2i", 0.2671, 0.4364, 0.943], ["S", "2i", 0.211, 0.3665, 0.2474], ["S", "2i", 0.282, 0.938, 0.4431], ["S", "2i", 0.2838, 0.9471, 0.0599], ["S", "2i", 0.2626, 0.424, 0.1036], ["S", "2i", 0.301, 0.6949, 0.4873], ["S", "2i", 0.2962, 0.4068, 0.3998], ["S", "2i", 0.3539, 0.1345, 0.1595], ["S", "2i", 0.3331, 0.7017, 0.0025], ["S", "2i", 0.3852, 0.1469, 0.348], ["S", "2i", 0.4526, 0.0795, 0.7004], ["S", "2i", 0.4726, 0.2599, 0.8594], ["S", "2i", 0.4906, 0.409, 0.6901]], "relaxed_in": "r²SCAN+rVV10", "starting_structure": "a measured one from the Crystallography Open Database"}, "ground_state": {"method": "r²SCAN+rVV10", "program": "our DFT code", "energy_above_hull_meV_per_atom": 0, "magnetic_order": "none"}, "notes_on_the_results": {"notes": ["Charges from +1 to −1 were calculated, in a supercell of 144 atoms whose images lie 12.6 Å apart. There, at one mean-value k-point, away from Γ, VASP relaxed eleven defect structures with PBEsol, and then, with r²SCAN+rVV10, the best at each charge that the defect held. A relaxation stops, often at its first step in the second functional, once it is predicted to gain under 4 meV more in the first or 8 meV in the second, and that gain is counted. One that runs out of steps may have up to 50 meV left. The size correction (after Kumagai and Oba) uses a static permittivity of 7 to 22 by axis. Of three sites it is on the one that is lowest at a charge of −1, by 0.13 and 0.23 eV in PBEsol. Its other charges were started only there, and on another site its levels may differ. Of the 24 sites that S has, only three were calculated.", "VASP then ran HSE06 on four of the defect's structures and on the perfect cell, with the atoms held. Those are the states that were stable in r²SCAN or might become so, and the hybrid hasn't tested any other charge. The valence-band top is the perfect cell's highest level, moved by r²SCAN's step from its k-point to the true top, and the gap of 2.7 eV is HSE06's by our DFT code. These values leave out spin–orbit coupling, which narrows the ground state's gap by 0.04 eV.", "As the Fermi level rises through the gap, the defect's charge goes from 0 to −1. (0/−1) lies 0.43 eV above the valence-band top and 2.32 eV below the conduction-band bottom. No positive state was found to be stable in the gap (but no starting structure put a second hole into the first one's distortion).", "Counting from the valence-band top, the study from r²SCAN+rVV10's energies, in the same gap, has (0/−1) at 0.61 eV. That study's energy at a charge of 0 isn't plain r²SCAN's, whose self-interaction tends to spread a carrier. The trapped hole's energy is taken from its orbital, as calculated in the same structure without that carrier.", "At a charge of −1, it has 1 P at 1.62 Å and 2 Sb at 2.20 to 2.25 Å, where S had 1 P at 2.04 Å, and lies 0.7 Å off the site. At a charge of 0, with one unpaired electron and 66% of the atoms' spin on one S, one Sb and one N, it has 1 P at 1.64 Å and 1 Sb at 2.13 Å, where S had 1 P at 2.04 Å, and lies 0.8 Å off the site.", "At a charge of +1, HSE06 leaves a force of 0.8 eV/Å, net of any in the perfect cell, on an atom of a localised state that misses being stable by 0.13 eV, so that state might gain up to some tenths of an eV by relaxing. With self-interaction taken out, the study in r²SCAN traps a hole 0.61 eV from the valence-band top, at a charge of 0. Methods can differ by half an eV or more on such a carrier, even on one structure.", "HSE06 often makes so wide a gap too narrow, by a few tenths of an eV or, in the widest, by over 2 eV, so levels may lie further from one edge or both than is given, and one just inside the true gap may be missed."]}, "run_times": {"this_property": ["Our DFT code, r²SCAN single point, 2 runs (72 atoms): 3 s (6 k-points) and 3 s (24 k-points) on one H100 GPU.", "Our DFT code, r²SCAN single point with band energies, 3 runs (72 atoms, 6 k-points): from 24 s (bands at 14 k-points) to 55 s (bands at 32 k-points) on 16 vCPUs (AMD EPYC), summing to 2.2 min.", "Our DFT code, r²SCAN single point with band energies (72 atoms, 12 k-points, bands at 4 k-points): 4 s on one H100 GPU.", "Our DFT code, HSE06 single point (72 atoms, 4 k-points): 5.5 min on 32 vCPUs (AMD EPYC).", "Our DFT code, r²SCAN DFPT Γ-point phonons, permittivity and Born charges with their ground state (72 atoms, 8 k-points, further k-points of its own for the field's response): 53 min on 16 vCPUs (Intel Xeon).", "pydefect, finite-size charge corrections, 21 runs: 2 to 12 s each on 4 vCPUs, summing to 87 s.", "Its runs, timed or not, include those on the perfect crystal, and the semilocal search for the defect's structures."]}}